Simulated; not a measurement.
{"formula": "La6AgAu5", "space_group": "Immm", "property": "relaxed structure and formation energy", "method": {"name": "r²SCAN", "program": "our DFT code", "known_error": "On alloys and other crystals with few anions or none in our tests, it missed measured formation enthalpies by 0.05 eV per atom and volumes by 1.5% on average. Its competing phases and elements may have used any of our builds. Put on one zero, their energies agreed within 0.13 meV per atom in nine of ten, but about one magnetic run in fifty ended in another state."}, "notes": ["A learned potential took the relaxation's first steps, and DFT finished it. No distortion of lower symmetry was looked for, except any that an order of spins or orbitals brings, so the crystal may be unstable against one.", "The values with spin–orbit coupling rest on a further run, with no atom moved. All the others leave it out. In our tests on six compounds, our DFT code and VASP differed by 0.01 eV per atom on average in the coupling's effect on the formation energy.", "The hull is built from a list of measured and predicted phases of these elements, in the same method. Most of those were relaxed by a learned potential and then loosely by DFT, which in a few left the potential's cell as it was.", "In our tests the cohesive energies of 22 transition metals missed by 0.4 eV per atom on average, and a compound carries its elements' errors in proportion.", "The states at the Fermi level are averaged over about 0.1 eV.", "A label such as La1 counts that element's sites, in the structure's order.", "The formation energy is relative to double hcp La, fcc Ag and fcc Au.", "Our list of phases has no other structure of this formula, so none was compared."], "structure": {"cell": {"a": 5.32, "b": 7.563, "c": 16.092}, "sites": [["La", "4g", 0, 0.2568, 0], ["La", "8l", 0, 0.2476, 0.3307], ["Ag", "2b", 0, 0.5, 0.5], ["Au", "2c", 0.5, 0.5, 0], ["Au", "4i", 0, 0, 0.1551], ["Au", "4j", 0.5, 0, 0.3312]], "relaxed_in": "r²SCAN", "before_relaxation": {"source": "a calculated one from the Alexandria database", "space_group": "Immm", "cell": {"a": 5.352, "b": 7.571, "c": 16.088}, "sites": [["La", "4g", 0, 0.2563, 0], ["La", "8l", 0, 0.2473, 0.3307], ["Ag", "2b", 0, 0.5, 0.5], ["Au", "2c", 0.5, 0.5, 0], ["Au", "4i", 0, 0, 0.1578], ["Au", "4j", 0.5, 0, 0.3321]]}}, "values": {"formation_energy_eV_per_atom": -0.745, "energy_above_hull_meV_per_atom": 50, "cohesive_energy_eV_per_atom": 4.38, "band_gap_eV": 0.0, "states_at_fermi_level_per_eV_per_atom": 0.79, "unenhanced_sommerfeld_coefficient_mJ_per_K2_per_mol_of_atoms": 1.86, "density_g_per_cm3": 9.88, "volume_Å3_per_atom": 26.97, "magnetic_order": "none", "formation_energy_with_spin_orbit_eV_per_atom": -0.761, "band_gap_with_spin_orbit_eV": 0.0, "states_at_fermi_level_with_spin_orbit_per_eV_per_atom": 0.75, "dimensions_of_bonding": 3, "is_polar": false, "nearest_neighbours_Å": {"La–Au": 3.16, "La–Ag": 3.29}, "neighbours": {"La1": "6 Au (2 at 3.16, 2 at 3.23 and 2 at 3.28 Å), 2 Ag at 3.29 Å and 6 La (1 at 3.68, 4 at 3.81 and 1 at 3.88 Å)", "La2": "7 Au at 3.23 to 3.39 Å, 1 Ag at 3.33 Å and 6 La at 3.72 to 3.82 Å", "Ag": "8 La (4 at 3.29 and 4 at 3.33 Å) and 4 Au at 3.65 Å", "Au1": "8 La (4 at 3.23 and 4 at 3.31 Å)", "Au2": "8 La (2 at 3.16, 4 at 3.28 and 2 at 3.39 Å) and 2 Ag at 3.65 Å", "Au3": "8 La (2 at 3.23, 4 at 3.25 and 2 at 3.28 Å) [cube]"}, "shortest_distances_of_other_pairs_Å": {"Au–Au": 3.79}, "lowest_mixture_of_other_formulas": [{"formula": "LaAu", "space_group": "Cmcm", "share_of_atoms": 0.667, "formation_energy_eV_per_atom": -0.9, "structure_is_from": "the Materials Project"}, {"formula": "La2AgAu", "space_group": "P2_1/m", "share_of_atoms": 0.333, "formation_energy_eV_per_atom": -0.585, "structure_is_from": "OQMD"}], "energy_above_that_mixture_meV_per_atom": 50}, "notes_on_the_results": {"notes": ["No lower state came from starting with parallel or opposed spins."]}, "run_times": {"relaxation_and_ground_state": ["The learned potential PET-MAD, first guess at the structure, which DFT may not use (12 atoms): 12 s on 4 vCPUs (AMD EPYC).", "Our DFT code, r²SCAN single point, 10 runs (12 atoms): from 19 s (120 k-points, light settings) to 53 s (120 k-points, spin-polarised, light settings) on 4 vCPUs (AMD EPYC), summing to 5.8 min.", "Our DFT code, r²SCAN single point, 7 runs: from 12 s (12 atoms, 320 k-points) to 34 s (24 atoms, 64 k-points, spin-polarised, light settings) on 16 vCPUs (AMD EPYC), summing to 3.0 min.", "Our DFT code, r²SCAN relaxation, 2 runs (12 atoms): 22 s (135 k-points, 5 steps) and 27 s (320 k-points, 4 steps) on 16 vCPUs (AMD EPYC).", "Our DFT code, r²SCAN single point with band energies (12 atoms, 144 k-points, bands at 136 k-points): 22 s on 16 vCPUs (AMD EPYC).", "Our DFT code, r²SCAN single point with density of states (12 atoms, 72 k-points, 576-point k-mesh for the density of states): 18 s on 16 vCPUs (AMD EPYC).", "Our DFT code, r²SCAN+SOC single point with density of states (12 atoms, 72 k-points, 576-point k-mesh for the density of states): 60 s on 16 vCPUs (AMD EPYC).", "Together these used 1.9 vCPU-hours."]}}